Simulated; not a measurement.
{"step": "HN(CH3)2* → N(CH3)2* + H*", "face": "IrAl(110)", "about": "Part of a network of reactions for the thermal atomic layer deposition of IrAl on itself. The slab was cut from the crystal at rev-vdW-DF2's lattice (a = 3.006 Å), and is 6.5 Å thick, with its lowest 50% of atoms held and Al and Ir outermost. In rev-vdW-DF2 it had the lowest surface energy, by only 1 to 3%, of 8 endings of 5 low-index faces that aren't polar, each in its smallest cell, at chemical potentials midway between those of the film's equilibria with its two neighbouring solids. In rev-vdW-DF2's tests of this slab with Cl, CO and an adatom, a finer k-mesh than the energies' moved an energy of adsorption by up to 0.04 eV (2.2%), a wider cell (where the site was the same) by 0.02 eV (1.0%), and more held layers by 0.08 eV (4.1%), where the percentages are of those energies' mean size.", "method": "Plane-wave PAW DFT in our DFT code. rev-vdW-DF2 made the structures and vibrations, from starts that learned potentials proposed, and r²SCAN+rVV10, optB88-vdW and RPBE are single points on those structures. optB88-vdW is close kin to rev-vdW-DF2, so their agreement shows little, and RPBE has no dispersion, so it binds large fragments too weakly. A star marks what is adsorbed. Each fragment is alone in its cell on a clean face, where a film that grows is crowded and rough. Energies are electronic, with no zero-point energy unless they say so. The slab is Al32Ir32, with its lowest 32 atoms held, in a cell of 1.02 nm² by 22.5 Å, with a dipole correction. Its k-mesh is 2×2 shifted for structures and 3×3 for energies, which are extrapolated from a Gaussian smearing of 0.2 eV. Each energy had a search for lower electronic states. rev-vdW-DF2's also tested for a magnet, and the other methods have spin only where it found one. Wavenumbers are with the slab held still, so by the reduced mass the stretch of a bond to one of its atoms is too low, by up to about half where that atom is much the lighter. Reactants and products are each at their lowest found, and apart, from runs that aren't among those timed here. Free molecules and solids were relaxed in rev-vdW-DF2 too, in cells and meshes of their own, and each method has one cutoff for them and the slab. Atoms count as bonded within 1.22 times the sum of their covalent radii plus 0.1 Å, and hollows of different stacking aren't told apart.", "search": "The learned potential PET-MAD began 18 scans and 40 guesses with the bonds half made, and refined the lowest, which it also tried at 24 other places. Another learned potential climbed from 32 copies of the lowest tops. DFT tried 2 of the lowest paths, and a lower one may exist. Moves between sites and conformers are taken to be faster than the step. One calculator jumped between all these structures, which is the likely cause of any warning on its trajectory's energy.", "known_errors": ["Against 15 barriers of small molecules on Ru, Rh, Ir and NiAl, derived from measurements (three are those of functionals that match molecular beams, one of them RPBE), the mean absolute error was 0.41 eV (46% of the mean size) in rev-vdW-DF2, 0.50 (55%) in r²SCAN+rVV10, 0.35 (39%) in optB88-vdW and 0.16 (18%) in RPBE. On average rev-vdW-DF2 put the 7 from the gas 0.56 eV (77%) too low, the 5 splittings on the surface 0.29 eV (31%) too low and the 3 recombinations 0.28 eV (22%) too high. In rev-vdW-DF2, 29 differences between them of over 0.2 eV (0.87 on average) were 58% off, and 86% had the right sign. So rev-vdW-DF2 missed our pass mark (0.2 eV and 25%, with differences under 50% off and 85% right in sign). RPBE met it. Trends between faces are barely tested. No measured case had a halogen, a precursor or a large ligand, or was on Mo or a silicide.", "A random 162 steps were searched again on PET-MAD alone, about three times as hard and from another seed. In rev-vdW-DF2 its top was over 0.1 eV lower (about 14% of a typical barrier) in 24, and that much higher in 11. Only 10 of the lower ones were converged saddles that lead to the products, and those were at most 0.5 eV lower.", "As a test of the program alone, VASP made r²SCAN+rVV10 single points on the same structures for 1099 steps of smaller fragments without spin. Its barriers differed from our DFT code's by a mean 0.004 eV (0.6% of their mean size), and by at most 0.03."], "outcome": "The top is a saddle that was converged on DFT's forces, with a negative curvature along its mode. DFT relaxations from its two sides gave the structures before and after it. Those could stop at 0.05 eV/Å, so either may be a shelf and no true minimum.", "top_above_the_reactants_eV": {"rev-vdW-DF2": 0.93, "r²SCAN+rVV10": 1.02, "optB88-vdW": 0.96, "RPBE": 1.02, "range": "0.09 eV, 9% of their mean size (0.09 eV without RPBE)"}, "top_above_the_free_molecule_eV": {"rev-vdW-DF2": -0.26, "r²SCAN+rVV10": -0.27, "optB88-vdW": -0.31, "RPBE": 0.56, "range": "0.87 eV, 249% of their mean size (0.05 eV without RPBE)", "signs": "differ, but only by RPBE's"}, "reaction_energy_eV": {"rev-vdW-DF2": 0.04, "r²SCAN+rVV10": -0.05, "optB88-vdW": 0.11, "RPBE": 0.34, "range": "0.39 eV, 289% of their mean size (0.16 eV without RPBE)", "signs": "differ"}, "rates": {"about": "By transition-state theory, at kT/h over the highest in free energy of the top and the two sides, with no tunnelling, diffusion or count of equivalent paths. Where two fragments meet, a constant is per site, and is to be multiplied by both coverages. The adsorbate's atoms vibrate harmonically on a rigid slab, with imaginary modes and those under 50 cm⁻¹ raised to that, which understates the entropy of what is loosely bound.", "°C": [200, 300, 400], "forward": {"rev-vdW-DF2_zero_point_change_to_the_top_eV": -0.25, "rev-vdW-DF2_prefactor_over_the_top_at_300_°C_per_s": "3.2e+12", "log10_rate_constant_per_s": {"rev-vdW-DF2": [5.2, 6.5, 7.5], "r²SCAN+rVV10": [4.2, 5.7, 6.8], "optB88-vdW": [4.9, 6.3, 7.3], "RPBE": [4.3, 5.8, 6.8], "range": [1.0, 0.8, 0.7], "range_without_RPBE": [1.0, 0.8, 0.7]}}, "backward": {"rev-vdW-DF2_zero_point_change_to_the_top_eV": -0.06, "rev-vdW-DF2_prefactor_over_the_top_at_300_°C_per_s": "1.3e+13", "log10_rate_constant_per_s": {"rev-vdW-DF2": [4.2, 5.8, 6.9], "r²SCAN+rVV10": [2.3, 4.2, 5.6], "optB88-vdW": [4.8, 6.3, 7.3], "RPBE": [6.5, 7.7, 8.5], "range": [4.2, 3.5, 2.9], "range_without_RPBE": [2.5, 2.1, 1.7]}}, "from_the_gas": {"about": "Of an ideal gas that is trapped at every collision, and then either leaves or takes this step, on 15 sites a nm².", "collisions_per_site_and_s_at_10_Pa": [12000.0, 11000.0, 10000.0], "log10_chance_per_collision": {"rev-vdW-DF2": [-0.3, -0.7, -1.0], "r²SCAN+rVV10": [-0.2, -0.6, -1.0], "optB88-vdW": [-0.1, -0.4, -0.7], "RPBE": [-8.7, -7.8, -7.1], "range": [8.6, 7.4, 6.4], "range_without_RPBE": [0.2, 0.3, 0.3]}}}, "in_rev-vdW-DF2": {"apart": {"HN(CH3)2*": "N to 1 Al", "N(CH3)2*": "N to 1 Al and 1 Ir", "H*": "H to 1 Ir"}, "along_the_path": {"before": {"eV_against_the_top_on_the_structures_mesh": -0.91, "parting_N5–H6_Å": 1.03, "bonded": "N to 1 Al"}, "top": {"eV_against_the_top_on_the_structures_mesh": 0.0, "parting_N5–H6_Å": 1.63, "bonded": "N to 1 Al; H to 1 Ir"}, "after": {"eV_against_the_top_on_the_structures_mesh": -0.91, "parting_N5–H6_Å": 3.97, "bonded": "N to 1 Al and 1 Ir; H to 1 Ir"}}, "at_the_top": {"bonds_to_the_slab_Å": {"N5–Al(s)": [1.93], "H6–Ir(s)": [1.75]}, "own_bonds_Å": {"C1–N5": 1.45, "N5–C7": 1.45}, "bader_charge_e": -0.46, "bader_charges_e": {"C1": 0.33, "N5": -1.2, "C7": 0.33}, "work_function_eV": {"clean": 5.22, "with_it": 4.61}, "d_band_centre_of_the_bonded_atoms_when_clean_eV": -1.69, "largest_move_of_a_slab_atom_Å": 0.39, "wavenumbers_cm-1": "546i 80 96 105 200 222 241 259 394 487 734 903 1025 1061 1083 1140 1149 1209 1376 1393 1400 1414 1426 1445 2836 2875 2905 2927 2938 2959", "structure_Å": "C1 0.00 0.00 3.00; H2 0.36 -0.80 2.33; H3 0.71 0.12 3.84; H4 -0.97 -0.33 3.42; N5 -0.13 1.24 2.25; H6 1.23 1.39 1.36; C7 -0.33 2.39 3.11; H8 -0.31 3.32 2.51; H9 -1.32 2.36 3.61; H10 0.45 2.45 3.89; Al(s) -0.65 1.21 0.39; Ir(s) 2.00 1.22 -0.20"}}, "notes": ["No barrier was sought between the gas and its adsorbed state."], "run_times": ["a search for a fragment's poses with the learned potential PET-MAD (74 atoms): 258 s on 16 vCPUs (Intel Xeon).", "a search for a step's saddles with the learned potential PET-MAD (74 atoms): 753 s on 16 vCPUs (Intel Xeon).", "rev-vdW-DF2 search for a saddle and its ends in our DFT code, with the learned potential PET-MAD choosing the steps (74 atoms): 1,615 s on 16 vCPUs (Intel Xeon).", "rev-vdW-DF2 relaxation of a slab in our DFT code (64 atoms): 18 s on 16 vCPUs (AMD EPYC).", "rev-vdW-DF2 single point on a slab in our DFT code, with a search for lower electronic states, 3 runs (64 to 74 atoms): 18 to 996 s each on 16 vCPUs (AMD EPYC, Intel Xeon).", "r²SCAN+rVV10 single point on a slab in our DFT code, with a search for lower electronic states, 2 runs (64 to 74 atoms): 67 to 88 s each on 16 vCPUs (AMD EPYC).", "optB88-vdW single point on a slab in our DFT code, with a search for lower electronic states, 2 runs (64 to 74 atoms): 24 to 32 s each on 16 vCPUs (AMD EPYC).", "RPBE single point on a slab in our DFT code, with a search for lower electronic states, 2 runs (64 to 74 atoms): 18 to 22 s each on 16 vCPUs (AMD EPYC).", "searches for saddles and their ends with a learned potential, and not DFT (74 atoms): 17 s on one shared H100.", "rev-vdW-DF2 force constants of an adsorbate by finite differences in our DFT code, 2 runs (74 atoms): 410 to 539 s each on 16 vCPUs (Intel Xeon)."]}